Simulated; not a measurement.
{"formula": "Ba5Y8Zn4O21", "space_group": "I4/m", "property": "Bader charges", "method": {"name": "r²SCAN, with Bader's analysis of the density", "program": "our DFT code", "known_error": "In our tests on over 100 crystals, our DFT code's and VASP's mean charges of an element differed by 0.01 e in the median, and by about 0.3 e at most, in perchlorates, where our DFT code's match a calculation with all the electrons."}, "notes": ["A Bader charge is not an oxidation state: in a salt it's usually smaller, and in an alloy it also counts how the atoms share the space.", "Our own script averages the atoms' charges, and gives any maximum of the density on a bond between two like atoms of a non-metal or metalloid to those atoms.", "The remaining notes are on the crystal's structure and ground state.", "The gap in r²SCAN is typically 20 to 30% too narrow, by our tests."], "values": {"mean_charges_e": {"Ba": 1.53, "Y": 2.19, "Zn": 1.23, "O": -1.43}, "mean_basin_volumes_Å3": {"Ba": 23.1, "Y": 12.1, "Zn": 9.5, "O": 13.8}}, "structure": {"cell": {"a": 13.761, "c": 5.707}, "sites": [["Ba", "2a", 0, 0, 0], ["Ba", "8h", 0.1391, 0.4652, 0], ["Y", "8h", 0.1674, 0.7523, 0], ["Y", "8h", 0.3573, 0.5883, 0], ["Zn", "8h", 0.0408, 0.2511, 0], ["O", "2b", 0, 0, 0.5], ["O", "8h", 0.0367, 0.6283, 0], ["O", "16i", 0.0475, 0.8219, 0.2489], ["O", "16i", 0.1474, 0.2584, 0.2468]], "relaxed_in": "r²SCAN", "starting_structure": "a calculated one from the Materials Project"}, "ground_state": {"method": "r²SCAN", "program": "our DFT code", "energy_above_hull_meV_per_atom": 0, "magnetic_order": "none"}, "run_times": {"this_property": ["Our DFT code, r²SCAN single point with Bader charges (38 atoms, 81 k-points): 21 s on 16 vCPUs (AMD EPYC)."]}}